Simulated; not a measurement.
{"formula": "NaHoSe2", "space_group": "R-3m", "property": "surface energy and band edges", "of": {"face": "(0 0 0 1)", "termination": "half a plane of Na, with Se at 1.84 Å beneath it as cut"}, "method": {"name": "r²SCAN+rVV10 on a slab, with HSE06 for the band edges that are marked so", "program": "our DFT code", "known_error": "In our tests on ten faces, ionisation energies were on average 0.4 eV off in HSE06 and 0.8 in r²SCAN, and up to 1.1 and 1.7 too low (MgO), and seven faces' affinities 0.3 and 0.4 eV off on average, and up to 0.9 and 1.2; the surface energy is untested."}, "notes": ["The cut leaves half of one plane on each side, and a face that ends in a whole plane can have very different values.", "The cut breaks 20.8 Na–Se (2.99 Å) bonds per nm², for the two new faces together.", "The band edges leave out the 4f levels of Ho, which may really lie in the gap and set the ionisation energy or the affinity.", "The slab is bare and stoichiometric. A learned potential (PET-OMat) chose its cut and starting positions, from which r²SCAN+rVV10 relaxed it, with its middle held. A reconstruction may have been missed.", "The remaining notes are on the crystal's structure and ground state.", "Ho is calculated as trivalent, with its 4f electrons held in the core, so their moment and levels are left out. Its PAW file is pslibrary's, regenerated with an added f projector that was set by agreement with VASP.", "The gap in r²SCAN+rVV10 is usually too narrow, but the 4f levels that are left out, above all Pr's and Tb's, can really lie inside a wide gap, and make the real one narrower still."], "structure": {"cell": {"a": 4.085, "c": 20.578}, "sites": [["Na", "3a", 0, 0, 0], ["Ho", "3b", 0, 0, 0.5], ["Se", "6c", 0, 0, 0.2439]], "relaxed_in": "r²SCAN+rVV10", "starting_structure": "a calculated one from the Materials Project", "slab": {"atoms": 24, "thickness_A": 20.6, "surface_cell": {"a": 4.08, "b": 7.08, "gamma": 90.0}}}, "values": {"surface_energy_J_per_m2": 0.62, "ionisation_energy_eV": 3.27, "electron_affinity_eV": 1.07, "ionisation_energy_hse06_eV": 3.53, "electron_affinity_hse06_eV": 0.89, "gap_at_face_eV": 2.2, "tensile_surface_stress_averaged_over_directions_N_per_m": -0.4, "outer_atoms_move_out_from_slab_middle_A": {"Na": -0.43}}, "ground_state": {"method": "r²SCAN+rVV10", "program": "our DFT code", "energy_above_hull_meV_per_atom": 0, "magnetic_order_without_4f_moments": "none"}, "run_times": {"this_property": ["The learned potential PET-OMat, first guess at the structure, which DFT may not use (4 atoms): 10 s on 4 vCPUs (AMD EPYC).", "The learned potential PET-OMat, screening and relaxations of candidate slabs, 3 runs (at most 128 atoms): from 24 s (1 face) to 2.9 min (13 faces) on 16 vCPUs (AMD EPYC), summing to 4.1 min.", "Our DFT code, r²SCAN+rVV10 relaxation in a fixed cell, 6 runs (cell with vacuum): from 13 s (24 atoms, 12 k-points, 2 steps) to 43 s (56 atoms, 6 k-points, 4 steps) on 16 vCPUs (AMD EPYC), summing to 2.3 min.", "Our DFT code, r²SCAN+rVV10 single point, 7 runs: from 10 s (4 atoms, 135 k-points) to 29 s (20 atoms, 15 k-points, cell with vacuum) on 4 vCPUs (AMD EPYC), summing to 2.1 min.", "Our DFT code, r²SCAN+rVV10 single point, 5 runs (cell with vacuum): from 12 s (28 atoms, 15 k-points) to 38 s (56 atoms, 9 k-points) on 16 vCPUs (AMD EPYC), summing to 1.7 min.", "Our DFT code, r²SCAN+rVV10 single point with band energies, 3 runs (cell with vacuum): from 26 s (28 atoms, 15 k-points, bands at 26 k-points) to 58 s (56 atoms, 9 k-points, bands at 20 k-points) on 16 vCPUs (AMD EPYC), summing to 1.8 min.", "Our DFT code, r²SCAN+rVV10 single point with band energies, 2 runs (4 atoms, bands at 1 k-point): 5 s (108 k-points) and 6 s (64 k-points) on 4 vCPUs (AMD EPYC).", "Our DFT code, HSE06 single point, 4 runs: from 9 s (4 atoms, 108 k-points) to 77 min (40 atoms, 4 k-points, cell with vacuum) on 16 vCPUs (AMD EPYC), summing to 83 min.", "Together these used 25 vCPU-hours.", "These runs were for 3 cuts of its faces together."]}}